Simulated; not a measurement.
{"film": "amorphous Ga₂O₃", "defect": "one added F", "series": "Added F atoms in amorphous Ga₂O₃, from site to site", "method": "Plane-wave PAW DFT in our DFT code, at the one k-point (¼, ¼, ¼) and at the film's own fixed lattice. r²SCAN found the structures, with the middle of a smooth cutoff at 330 eV in the searches and then at 540 eV. HSE06, DD-PBE0 and HISS are single points at those structures, at 510 eV. DD-PBE0 has 1/ε∞ = 0.307 of exact exchange, by the film's calculated ε∞, and HISS is a double range-separated hybrid. An even number of electrons was relaxed without spin, and then tested for a lower magnetic state in r²SCAN, but not in the hybrids. \"HSE06, relaxed\" is no single point, but has each structure converged again in HSE06. At each charge DFT relaxed starting structures about the site. Where a first round of those gave a form of the wanted sort, with an even number of electrons, a learned potential proposed more. The lowest form of that sort was taken, which needn't be the lowest in the cell. Where hops were searched, it then settled, step by step, into any lower minimum that it reaches with its charge kept, either over less than 0.2 eV or, if that minimum is no hop away, by a way no higher than its lowest hop. The film wasn't annealed about it. Only the ion F⁻ was searched, between the film's atoms or in the place of an O that it pushes out. The first starts lay within about 3.5 Å of the chosen O, and were followed wherever they relaxed to. A formation energy has the Fermi level at the same method's conduction edge, counts F from ½F₂ at rest, and has Kumagai and Oba's correction for a charge's images. The edges are from a 2×2×2 mesh through Γ. Electrons that spread over more than a quarter of the atoms are the band's, and give no value. Atoms' charges and spins, lengths and harmonic wavenumbers are r²SCAN's, the last with all but the defect's own atoms held. A free energy adds the ideal gases, those atoms' modes and an O₂'s spin states, less the chosen O's three modes for each O of the film that those atoms include or replace, and no other change in the film's vibrations or edges. To see whether the glass itself had relaxed, each of r²SCAN's forms was undone and relaxed, which can miss a gain. A form one hop away wasn't, and may include one. It's the end of a hop that was recorded, and others may end lower. In, Ga and Zn count as bonded to O, F or N within 2.65, 2.35 and 2.5 Å, and to Cl within 0.35 more. Two anions are bonded within 2.1 Å, or 2.3 with Cl. A metal's count of O leaves out an added O₂. Its bond to O is broken or made if it passes that length by 0.15 Å on both sides. Coordinates are in Å from the middle of the defect's anions, or from the O that has most of a lone hole, as are a form's distances to the chosen site and to other forms. The film's change leaves out any atom that is added or taken out, with its bonds.", "film's_making": "The film is modelled by 8 cubic, periodic and stoichiometric cells of 180 atoms, with no surface and no hydrogen of their own. A learned potential cooled each from a melt, at 10 K/ps from 1,900 to 700 K, at no pressure. r²SCAN relaxed the cells to zero pressure, though a cube keeps a shear stress of about 1 GPa, and aged them: it put a vacancy (neutral, and +2) or a proton at each O, or a hydride beside each metal atom, relaxed, undid that and relaxed again, and kept any form that was over 0.04 eV lower with no O–O or metal–metal bond. A wider search can still find lower ones. A sputtered or ALD film isn't made so, and its structure may differ.", "known_errors": "At 30 sites of ten such defects in three compositions, r²SCAN's search was repeated with up to twice the starts and other random shakes. Of their 55 forms, 51 kept their energy within 0.05 eV. The other four differed by 0.3 to 0.5 eV (20 to 35% of r²SCAN's mean gap), two each way, so a search can miss a lower form. In cells four times as large, relaxed again in r²SCAN at the lower cutoff and with no new search, 55 formation energies moved by 0.13 eV, and 39 levels by 0.12 (root mean squares; both about 9% of that gap). Those of charged added O, of two holes and of two trapped electrons moved by up to 0.5. At the same structures, 16 r²SCAN levels differed in VASP by 0.04 eV, and 47 formation energies by 0.08 (root mean squares; 3 and 6% of that gap).", "lab_check": "No energy or level of this defect in an amorphous film was compared with a measurement, so those and their trends with composition are unchecked. In crystals, the enthalpies of making ZnF₂ and GaF₃ from their metals' oxides and F₂, with O₂ given off, were compared with measured ones, at 298 K and with r²SCAN's harmonic modes. HSE06's were 2.5% off (0.05 eV for each F; a root mean square), within our bar of 0.2 eV, r²SCAN's and DD-PBE0's 3%, and HISS's 6%. HSE06's gap of amorphous InGaZnO₄ is 21% under measured ones, and DD-PBE0's and HISS's are 8 to 9% over.", "cell": {"atoms": "Ga72 O108", "side_Å": 12.88, "film's_density_g/cm³": 5.26}, "site": "cell 2, site 154, an O that was chosen at random, apart from its cell's others", "cell's_gap_eV": {"r²SCAN": 2.5, "HSE06": 3.67, "DD-PBE0": 4.98, "HISS": 4.73, "HSE06, relaxed": 3.7}, "calculated_static_permittivity_in_the_correction": 11.1, "charges": [{"charge": "−1", "starting_structures": "45", "it_is": "a fluoride ion", "its_anions": [{"atom": "F", "its_metals_(and_how_many_O_each_has)": "Ga at 1.83 Å (3 O), Ga at 2.23 Å (4 O)", "Bader_charge_e": -0.78}], "from_the_chosen_site_Å": 2.68, "film's_change": {"furthest_move": "Ga by 0.66 Å", "move_over_0.5_Å": "1 Ga", "bonds_broken": "1 Ga–O"}, "atoms_within_3.5_Å_xyz": "F 0.00 0.00 0.00; Ga 1.30 -1.13 -0.64; Ga -0.20 1.06 -1.96; O 1.52 0.13 -1.98; O -1.70 0.01 -2.11; O -2.34 -1.11 0.90; O -0.91 1.84 1.93; O -0.13 2.69 -1.09; O -2.56 1.38 0.19; O 2.45 -1.60 0.67; Ga -2.31 0.50 1.87; Ga -2.95 -0.33 -0.74; O 0.68 -2.67 -1.39; O 0.01 -2.98 1.22; Ga -1.13 2.98 0.51; O 3.15 1.42 0.11", "its_own_atoms'_wavenumbers_cm⁻¹": [509, 231, 199], "formation_energy_eV": {"r²SCAN": -3.96, "HSE06": -4.01, "DD-PBE0": -4.61, "HISS": -4.64, "HSE06, relaxed": -4.03}, "of_which_the_images'_correction_in_r²SCAN_eV": 0.12, "to_add_for_a_free_energy_eV": {"against": "1 bar of F₂", "100 °C": 0.33, "250 °C": 0.45}}], "note_on_the_runs": "A run of rough relaxations has up to four, with the time of all and the steps of the longest.", "run_times": ["rough r²SCAN relaxations of a search, in our DFT code, 13 runs (180 to 181 atoms): 88 to 975 s each on 4 vCPUs (AMD EPYC, Intel Xeon).", "relaxations with a learned potential, and not DFT (181 atoms): 8 s on one shared H100.", "r²SCAN relaxation and single point, in our DFT code, 2 runs (180 to 181 atoms): 251 to 540 s each on 8 vCPUs (AMD EPYC, Intel Xeon).", "single points in HSE06, DD-PBE0, HISS, with the search for lower states, in our DFT code (181 atoms): 47 s on one H100.", "HSE06 relaxation and single point, in our DFT code (181 atoms): 32 s on one H100.", "r²SCAN force constants by finite differences, in our DFT code, 2 runs (180 to 181 atoms): 292 to 306 s each on 8 vCPUs (AMD EPYC, Intel Xeon).", "the molecule F₂ in each method, with its modes, in our DFT code (2 atoms): 117 s on 8 vCPUs (AMD EPYC).", "rough r²SCAN relaxations of a search, in our DFT code (180 atoms): 33 s on 8 vCPUs (AMD EPYC).", "single points in HSE06, DD-PBE0, HISS, with the search for lower states, in our DFT code (180 atoms): 35 s on one H200.", "HSE06 relaxation and single point, in our DFT code (180 atoms): 20 s on one H200.", "single points in r²SCAN, HSE06, DD-PBE0, HISS, with the search for lower states, in our DFT code (180 atoms): 117 s on one H200.", "single points in HSE06, with the search for lower states, in our DFT code (180 atoms): 35 s on one H200."]}